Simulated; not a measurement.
{"material": "amorphous La₀.₆Zr₀.₄O₁.₇ on SiGe₃", "family": "amorphous insulators on silicon, germanium and other cubic channels", "design": {"channel": "SiGe3", "host": "La", "guest": "Zr", "share": 0.4, "nitrogen": 0}, "what": "one periodic stack of amorphous La₀.₆Zr₀.₄O₁.₇ and SiGe₃(001), with two interfaces", "formula": "La24Zr16Ge64O84Si24", "method": "A stack is periodic, with two abrupt interfaces on SiGe₃(001), and has no native oxide, interlayer, hydrogen or fixed charge. The insulator has just enough extra anions to take the electrons of the faces' cut bonds. The channel is an unstrained, ordered cell of eight atoms, and not a random alloy. The insulator was melted and quenched between the faces by the learned potential PET-MAD, with every mass set to 25 u, under restraints that keep the channel whole, its back bonds free of anions, the anions apart and the film unpolarised. Then r²SCAN relaxed it for up to about eight steps at one k-point, with the channel's inner planes held, and lined up the two sides by the potentials at their atoms. The insulator's edges are medians over 6 cells of the glass alone, which PET-MAD quenched and r²SCAN relaxed. They are from PBE0 with 1/ε∞ of exact exchange, in one snapshot of PET-MAD's zero-point and 300 K vibrations. The channel's edges are HSE06's at r²SCAN's lattice, with the valence edge raised as spin–orbit coupling raises r²SCAN's. The code is our DFT code, but for the channel's lattice and spin–orbit shift and the glass's ε∞, which are VASP's.", "check_against_measurements": {"summary": "This method failed its check, against internal photoemission from one group on 12 channels and photoemission from seven groups on silicon. Between channels, a change in the insulator's conduction edge over the channel's valence edge was 0.68 eV off (root mean square), where 0.5 was allowed and predicting no change gives 0.70. A change of insulator was 0.69 eV off for electrons, against 0.64, and 0.87 for holes, against 0.92. Without silica, both were about twice as far off as predicting no change. Against internal photoemission, the conduction edges of insulators other than silica lay 0.5 eV too low on silicon, on average, and 0.5 eV too high on germanium. Barriers for holes were 0.7 eV too high on average, and Al₂O₃'s and HfO₂'s on silicon 0.9 to 2.3 eV too high. Nine of the alloy channels weren't compared, SiGe among them. The channel's gap, which the barrier for electrons subtracts, is unchecked, as are the density, the permittivity and the bonds.", "properties": {}}, "caveats": ["The potential feels no long-range field, and it sets where the ions near the interface end up, and so the interface's dipole. Melting eight pairs again in r²SCAN moved their mean barriers by up to 0.7 eV, and the standard errors leave that out.", "A stack has a gap if r²SCAN gives it over 0.3 eV at its one k-point. The others are averaged in, and the mean is unsound if they are the majority.", "By our own rule, a cell is partly crystallised if its cations' strongest Bragg peak is over half a perfect crystal's. Glassy ones have 0.15 to 0.4 of it, and some lie between.", "The hybrid's gaps of these glasses can miss those of real films by about 2 eV either way. Silica's is 9.9 eV against a measured 8.9 (Afanas'ev and Stesmans, 2000)."], "this_stack": {"electron_barrier_ev": 2.64, "hole_barrier_ev": 2.091, "r2scan_gap_at_one_k_point_ev": 0.797}, "mean_of_all_stacks": {"electron_barrier_ev": 2.551, "hole_barrier_ev": 2.181, "percent_with_a_gap": 100.0}, "partly_crystallised": false, "strongest_bragg_peak_of_the_cations": 0.265, "mean_atom_of_the_channel_faces": {"bonds_to_insulator_anions": 2.0, "bonds_to_insulator_cations": 0.0, "bonds_along_the_face": 0.0, "share_with_under_four_bonds": 0.125}, "largest_force_left_ev_angstrom": 0.232, "quench_ps": 13.8, "structure_from_learned_potential": {"lattice_angstrom": [[11.229, 0.0, 0.0], [0.0, 11.229, 0.0], [0.0, 0.0, 31.344]], "sites_fractional": [["Ge", 0.0444, 0.9903, 0.4762], ["Ge", 0.2109, 0.2319, 0.4488], ["Ge", 0.994, 0.4696, 0.4399], ["Ge", 0.2811, 0.7565, 0.448], ["Ge", 0.4937, 0.9739, 0.4465], ["Ge", 0.7627, 0.2659, 0.4629], ["Ge", 0.5178, 0.4914, 0.436], ["Ge", 0.7206, 0.7106, 0.4496], ["Ge", 0.3684, 0.1193, 0.4067], ["Ge", 0.3761, 0.6182, 0.3983], ["Ge", 0.8479, 0.1407, 0.4041], ["Ge", 0.8715, 0.6169, 0.4033], ["Si", 0.1255, 0.3621, 0.3958], ["Si", 0.1232, 0.8769, 0.4115], ["Si", 0.6484, 0.3554, 0.4002], ["Si", 0.6286, 0.8634, 0.4024], ["Si", 0.2432, 0.9955, 0.3619], ["Si", 0.2464, 0.4962, 0.3571], ["Si", 0.7468, 0.9963, 0.3603], ["Si", 0.7492, 0.4962, 0.3574], ["Ge", 0.9914, 0.2409, 0.3572], ["Ge", 0.0013, 0.7536, 0.3627], ["Ge", 0.4992, 0.2465, 0.3602], ["Ge", 0.5009, 0.7495, 0.3568], ["Ge", 0.1264, 0.1236, 0.3135], ["Ge", 0.3736, 0.3764, 0.3135], ["Ge", 0.1264, 0.6236, 0.3135], ["Ge", 0.3736, 0.8764, 0.3135], ["Ge", 0.6264, 0.1236, 0.3135], ["Ge", 0.8736, 0.3764, 0.3135], ["Ge", 0.6264, 0.6236, 0.3135], ["Ge", 0.8736, 0.8764, 0.3135], ["Ge", 0.0014, 0.9986, 0.2677], ["Ge", 0.2486, 0.2514, 0.2677], ["Ge", 0.0014, 0.4986, 0.2677], ["Ge", 0.2486, 0.7514, 0.2677], ["Ge", 0.5014, 0.9986, 0.2677], ["Ge", 0.7486, 0.2514, 0.2677], ["Ge", 0.5014, 0.4986, 0.2677], ["Ge", 0.7486, 0.7514, 0.2677], ["Ge", 0.3736, 0.1236, 0.2229], ["Ge", 0.3736, 0.6236, 0.2229], ["Ge", 0.8736, 0.1236, 0.2229], ["Ge", 0.8736, 0.6236, 0.2229], ["Si", 0.1264, 0.3764, 0.2229], ["Si", 0.1264, 0.8764, 0.2229], ["Si", 0.6264, 0.3764, 0.2229], ["Si", 0.6264, 0.8764, 0.2229], ["Si", 0.2486, 0.9986, 0.1791], ["Si", 0.2486, 0.4986, 0.1791], ["Si", 0.7486, 0.9986, 0.1791], ["Si", 0.7486, 0.4986, 0.1791], ["Ge", 0.0014, 0.2514, 0.1791], ["Ge", 0.0014, 0.7514, 0.1791], ["Ge", 0.5014, 0.2514, 0.1791], ["Ge", 0.5014, 0.7514, 0.1791], ["Ge", 0.1264, 0.1236, 0.1343], ["Ge", 0.3736, 0.3764, 0.1343], ["Ge", 0.1264, 0.6236, 0.1343], ["Ge", 0.3736, 0.8764, 0.1343], ["Ge", 0.6264, 0.1236, 0.1343], ["Ge", 0.8736, 0.3764, 0.1343], ["Ge", 0.6264, 0.6236, 0.1343], ["Ge", 0.8736, 0.8764, 0.1343], ["Ge", 0.998, 0.0019, 0.0872], ["Ge", 0.2481, 0.2518, 0.0893], ["Ge", 0.998, 0.5021, 0.0867], ["Ge", 0.2471, 0.7541, 0.0871], ["Ge", 0.5078, 0.9971, 0.0852], ["Ge", 0.7554, 0.2464, 0.0875], ["Ge", 0.4935, 0.507, 0.0917], ["Ge", 0.7474, 0.7577, 0.0869], ["Ge", 0.3696, 0.1209, 0.0449], ["Ge", 0.3694, 0.6226, 0.0434], ["Ge", 0.8597, 0.1041, 0.0376], ["Ge", 0.8764, 0.6368, 0.0421], ["Si", 0.1289, 0.378, 0.044], ["Si", 0.1248, 0.8781, 0.0424], ["Si", 0.623, 0.3853, 0.0527], ["Si", 0.641, 0.8853, 0.0353], ["Si", 0.2328, 0.0174, 0.9985], ["Si", 0.2686, 0.4789, 0.9989], ["Si", 0.7732, 0.9244, 0.9712], ["Si", 0.7196, 0.524, 0.0094], ["Ge", 0.0242, 0.2236, 0.0031], ["Ge", 0.0043, 0.7623, 0.9913], ["Ge", 0.4792, 0.2815, 0.0102], ["Ge", 0.5144, 0.7349, 0.0], ["La", 0.8192, 0.4132, 0.8148], ["La", 0.2941, 0.1999, 0.9116], ["O", 0.3216, 0.7356, 0.6098], ["O", 0.8967, 0.8451, 0.5721], ["O", 0.6173, 0.6105, 0.9872], ["O", 0.2261, 0.9371, 0.7115], ["O", 0.7657, 0.2703, 0.8972], ["O", 0.8452, 0.6156, 0.6865], ["O", 0.5486, 0.2353, 0.9632], ["O", 0.7716, 0.0505, 0.5998], ["La", 0.0072, 0.5642, 0.7307], ["Zr", 0.6197, 0.1631, 0.9125], ["O", 0.6894, 0.6719, 0.6161], ["O", 0.2529, 0.311, 0.7963], ["O", 0.0871, 0.1415, 0.4631], ["O", 0.3993, 0.7709, 0.6934], ["O", 0.4387, 0.4157, 0.7407], ["O", 0.6286, 0.5047, 0.8242], ["O", 0.8504, 0.6051, 0.7878], ["Zr", 0.4952, 0.0555, 0.8245], ["O", 0.7481, 0.4464, 0.5601], ["La", 0.6492, 0.6907, 0.7878], ["O", 0.6108, 0.9757, 0.7758], ["O", 0.7261, 0.8141, 0.9409], ["O", 0.211, 0.2984, 0.6388], ["O", 0.916, 0.9157, 0.6601], ["Zr", 0.758, 0.0087, 0.6643], ["O", 0.5049, 0.2032, 0.7891], ["O", 0.5358, 0.8066, 0.5685], ["Zr", 0.8733, 0.393, 0.9212], ["La", 0.3774, 0.146, 0.6219], ["O", 0.6088, 0.5999, 0.4639], ["O", 0.2562, 0.3056, 0.4962], ["O", 0.7824, 0.3253, 0.7475], ["O", 0.9636, 0.2549, 0.5803], ["O", 0.0209, 0.4119, 0.7855], ["La", 0.5893, 0.2764, 0.7209], ["O", 0.9744, 0.3517, 0.8684], ["O", 0.1457, 0.127, 0.9813], ["O", 0.8268, 0.0603, 0.7279], ["Zr", 0.6889, 0.9036, 0.884], ["O", 0.6349, 0.8776, 0.6692], ["O", 0.4025, 0.5162, 0.5566], ["O", 0.2741, 0.3888, 0.8819], ["O", 0.9901, 0.2815, 0.952], ["Zr", 0.7824, 0.0131, 0.7918], ["O", 0.5277, 0.246, 0.5809], ["O", 0.2594, 0.5239, 0.6971], ["La", 0.9205, 0.7186, 0.6273], ["O", 0.1374, 0.1872, 0.8635], ["O", 0.6072, 0.5988, 0.7241], ["O", 0.4196, 0.6575, 0.7779], ["La", 0.4649, 0.2188, 0.5143], ["O", 0.2731, 0.6787, 0.4971], ["O", 0.4498, 0.5501, 0.8821], ["O", 0.4668, 0.7561, 0.9467], ["O", 0.8872, 0.376, 0.4693], ["Zr", 0.3977, 0.8895, 0.9061], ["La", 0.1978, 0.0877, 0.7999], ["La", 0.9985, 0.0169, 0.581], ["O", 0.0361, 0.3591, 0.7024], ["O", 0.3933, 0.1737, 0.6982], ["La", 0.0216, 0.9097, 0.7265], ["O", 0.49, 0.5918, 0.6507], ["O", 0.1307, 0.9456, 0.5203], ["O", 0.4469, 0.4285, 0.4804], ["La", 0.6064, 0.5875, 0.5477], ["O", 0.3563, 0.0844, 0.5512], ["O", 0.7251, 0.7439, 0.8559], ["Zr", 0.6823, 0.5622, 0.6681], ["O", 0.1, 0.9197, 0.8124], ["O", 0.37, 0.9672, 0.7858], ["O", 0.5671, 0.0331, 0.4915], ["O", 0.7705, 0.0363, 0.9363], ["O", 0.8498, 0.8552, 0.7746], ["O", 0.0839, 0.7214, 0.7677], ["La", 0.4491, 0.3929, 0.8221], ["La", 0.9454, 0.7536, 0.8289], ["O", 0.9096, 0.8997, 0.9856], ["Zr", 0.9256, 0.2255, 0.7298], ["La", 0.2502, 0.3165, 0.7196], ["La", 0.4551, 0.9721, 0.7165], ["O", 0.3843, 0.8701, 0.4689], ["O", 0.7451, 0.7386, 0.504], ["La", 0.2866, 0.5292, 0.619], ["O", 0.1763, 0.952, 0.6115], ["O", 0.5211, 0.8657, 0.8564], ["La", 0.9383, 0.1295, 0.8774], ["O", 0.2983, 0.9746, 0.9552], ["O", 0.4858, 0.2212, 0.8749], ["Zr", 0.2731, 0.4949, 0.5113], ["O", 0.6692, 0.3902, 0.6608], ["O", 0.5464, 0.9988, 0.9215], ["O", 0.9018, 0.0041, 0.4993], ["O", 0.2219, 0.546, 0.9566], ["Zr", 0.2398, 0.8409, 0.6575], ["O", 0.0793, 0.1342, 0.7407], ["O", 0.8534, 0.9438, 0.8539], ["Zr", 0.5129, 0.7787, 0.6319], ["La", 0.3186, 0.8843, 0.5504], ["Zr", 0.4194, 0.592, 0.718], ["La", 0.9585, 0.4356, 0.5438], ["Zr", 0.0304, 0.321, 0.6379], ["O", 0.1679, 0.5675, 0.8454], ["La", 0.2622, 0.7747, 0.8036], ["O", 0.9879, 0.4836, 0.6194], ["O", 0.6315, 0.1386, 0.6677], ["O", 0.3426, 0.0331, 0.8671], ["Zr", 0.2836, 0.5771, 0.8959], ["O", 0.4126, 0.9445, 0.6374], ["O", 0.0944, 0.741, 0.671], ["La", 0.7277, 0.9215, 0.5383], ["O", 0.8869, 0.1601, 0.806], ["O", 0.1687, 0.4816, 0.5607], ["O", 0.3615, 0.3715, 0.9844], ["O", 0.2863, 0.7597, 0.881], ["La", 0.7231, 0.2647, 0.6058], ["O", 0.8992, 0.2041, 0.6639], ["O", 0.7688, 0.4512, 0.9688], ["O", 0.8287, 0.5333, 0.887], ["La", 0.6408, 0.6059, 0.9033], ["O", 0.0832, 0.5129, 0.4833], ["O", 0.668, 0.07, 0.8512], ["Zr", 0.1296, 0.3843, 0.8363]]}, "structure_after_r2scan": {"lattice_angstrom": [[11.229, 0.0, 0.0], [0.0, 11.229, 0.0], [0.0, 0.0, 31.344]], "sites_fractional": [["Ge", 0.0449, 0.9933, 0.4727], ["Ge", 0.2087, 0.2354, 0.4468], ["Ge", 0.9955, 0.4753, 0.4395], ["Ge", 0.282, 0.7597, 0.4476], ["Ge", 0.4912, 0.9768, 0.4452], ["Ge", 0.7677, 0.2715, 0.4634], ["Ge", 0.5153, 0.4911, 0.434], ["Ge", 0.7153, 0.7094, 0.4487], ["Ge", 0.3671, 0.1213, 0.4063], ["Ge", 0.3768, 0.6211, 0.3973], ["Ge", 0.8449, 0.1506, 0.4028], ["Ge", 0.8696, 0.6187, 0.4038], ["Si", 0.1251, 0.3684, 0.3952], ["Si", 0.1231, 0.8754, 0.4096], ["Si", 0.6469, 0.3568, 0.3988], ["Si", 0.6268, 0.8656, 0.4025], ["Si", 0.2442, 0.9958, 0.3612], ["Si", 0.2477, 0.4981, 0.3562], ["Si", 0.7484, 0.9969, 0.3602], ["Si", 0.75, 0.4966, 0.357], ["Ge", 0.9941, 0.2432, 0.3566], ["Ge", 0.0004, 0.752, 0.3616], ["Ge", 0.4984, 0.2463, 0.3596], ["Ge", 0.5022, 0.7515, 0.356], ["Ge", 0.1264, 0.1236, 0.3135], ["Ge", 0.3736, 0.3764, 0.3135], ["Ge", 0.1264, 0.6236, 0.3135], ["Ge", 0.3736, 0.8764, 0.3135], ["Ge", 0.6264, 0.1236, 0.3135], ["Ge", 0.8736, 0.3764, 0.3135], ["Ge", 0.6264, 0.6236, 0.3135], ["Ge", 0.8736, 0.8764, 0.3135], ["Ge", 0.0014, 0.9986, 0.2677], ["Ge", 0.2486, 0.2514, 0.2677], ["Ge", 0.0014, 0.4986, 0.2677], ["Ge", 0.2486, 0.7514, 0.2677], ["Ge", 0.5014, 0.9986, 0.2677], ["Ge", 0.7486, 0.2514, 0.2677], ["Ge", 0.5014, 0.4986, 0.2677], ["Ge", 0.7486, 0.7514, 0.2677], ["Ge", 0.3736, 0.1236, 0.2229], ["Ge", 0.3736, 0.6236, 0.2229], ["Ge", 0.8736, 0.1236, 0.2229], ["Ge", 0.8736, 0.6236, 0.2229], ["Si", 0.1264, 0.3764, 0.2229], ["Si", 0.1264, 0.8764, 0.2229], ["Si", 0.6264, 0.3764, 0.2229], ["Si", 0.6264, 0.8764, 0.2229], ["Si", 0.2486, 0.9986, 0.1791], ["Si", 0.2486, 0.4986, 0.1791], ["Si", 0.7486, 0.9986, 0.1791], ["Si", 0.7486, 0.4986, 0.1791], ["Ge", 0.0014, 0.2514, 0.1791], ["Ge", 0.0014, 0.7514, 0.1791], ["Ge", 0.5014, 0.2514, 0.1791], ["Ge", 0.5014, 0.7514, 0.1791], ["Ge", 0.1264, 0.1236, 0.1343], ["Ge", 0.3736, 0.3764, 0.1343], ["Ge", 0.1264, 0.6236, 0.1343], ["Ge", 0.3736, 0.8764, 0.1343], ["Ge", 0.6264, 0.1236, 0.1343], ["Ge", 0.8736, 0.3764, 0.1343], ["Ge", 0.6264, 0.6236, 0.1343], ["Ge", 0.8736, 0.8764, 0.1343], ["Ge", 0.9915, 0.0063, 0.0874], ["Ge", 0.2488, 0.2514, 0.09], ["Ge", 0.002, 0.4978, 0.0886], ["Ge", 0.2507, 0.7506, 0.0888], ["Ge", 0.5083, 0.997, 0.0857], ["Ge", 0.7552, 0.2459, 0.0878], ["Ge", 0.4945, 0.506, 0.0915], ["Ge", 0.7453, 0.7598, 0.0869], ["Ge", 0.3715, 0.1223, 0.045], ["Ge", 0.3685, 0.6211, 0.0433], ["Ge", 0.8576, 0.1089, 0.0356], ["Ge", 0.8639, 0.6147, 0.0444], ["Si", 0.1301, 0.3774, 0.0448], ["Si", 0.1364, 0.8872, 0.0463], ["Si", 0.6208, 0.3796, 0.0518], ["Si", 0.6363, 0.883, 0.0346], ["Si", 0.2341, 0.0236, 0.9988], ["Si", 0.2658, 0.4788, 0.0001], ["Si", 0.7657, 0.9215, 0.9714], ["Si", 0.7086, 0.5139, 0.0057], ["Ge", 0.0236, 0.2291, 0.0044], ["Ge", 0.9801, 0.7772, 0.0146], ["Ge", 0.4774, 0.2804, 0.0084], ["Ge", 0.5118, 0.7328, 0.0006], ["La", 0.8228, 0.4144, 0.8122], ["La", 0.2906, 0.1928, 0.9109], ["O", 0.3255, 0.7208, 0.6089], ["O", 0.8896, 0.8446, 0.5699], ["O", 0.6122, 0.6089, 0.9874], ["O", 0.227, 0.9254, 0.7085], ["O", 0.7639, 0.2674, 0.897], ["O", 0.8495, 0.6082, 0.6831], ["O", 0.5391, 0.235, 0.9601], ["O", 0.7712, 0.0483, 0.5968], ["La", 0.0119, 0.5531, 0.7265], ["Zr", 0.6172, 0.1582, 0.911], ["O", 0.6887, 0.6701, 0.6156], ["O", 0.2567, 0.2982, 0.7974], ["O", 0.0815, 0.1422, 0.4543], ["O", 0.4, 0.7603, 0.6911], ["O", 0.4482, 0.4073, 0.7409], ["O", 0.6306, 0.4993, 0.8263], ["O", 0.8463, 0.6042, 0.7848], ["Zr", 0.4901, 0.044, 0.8245], ["O", 0.7651, 0.4497, 0.5601], ["La", 0.647, 0.6945, 0.7859], ["O", 0.6029, 0.9438, 0.7794], ["O", 0.7223, 0.81, 0.9413], ["O", 0.223, 0.2906, 0.639], ["O", 0.9017, 0.9063, 0.6624], ["Zr", 0.7511, 0.008, 0.6617], ["O", 0.5205, 0.187, 0.7875], ["O", 0.5372, 0.8057, 0.5676], ["Zr", 0.8769, 0.3912, 0.9184], ["La", 0.4075, 0.1428, 0.6241], ["O", 0.6057, 0.5964, 0.4634], ["O", 0.2451, 0.3031, 0.4959], ["O", 0.791, 0.3301, 0.7448], ["O", 0.9743, 0.2455, 0.5799], ["O", 0.0297, 0.4162, 0.7857], ["La", 0.5998, 0.2619, 0.7195], ["O", 0.973, 0.3443, 0.8661], ["O", 0.1426, 0.1289, 0.9828], ["O", 0.7823, 0.0735, 0.7264], ["Zr", 0.6874, 0.8968, 0.8837], ["O", 0.6266, 0.8792, 0.6673], ["O", 0.4124, 0.5139, 0.5514], ["O", 0.2685, 0.3819, 0.8843], ["O", 0.9904, 0.2923, 0.9544], ["Zr", 0.771, 0.0069, 0.7898], ["O", 0.5364, 0.2521, 0.5764], ["O", 0.2662, 0.5143, 0.6956], ["La", 0.9221, 0.7211, 0.626], ["O", 0.1311, 0.1781, 0.8638], ["O", 0.6114, 0.597, 0.7227], ["O", 0.4215, 0.6547, 0.776], ["La", 0.4541, 0.2161, 0.5141], ["O", 0.2725, 0.6831, 0.4965], ["O", 0.4496, 0.5382, 0.8833], ["O", 0.4603, 0.7532, 0.9483], ["O", 0.8905, 0.3795, 0.4684], ["Zr", 0.3951, 0.8837, 0.9069], ["La", 0.1874, 0.0748, 0.8009], ["La", 0.9988, 0.0137, 0.5755], ["O", 0.0432, 0.3384, 0.7033], ["O", 0.3968, 0.1628, 0.7006], ["La", 0.0233, 0.8902, 0.7263], ["O", 0.4943, 0.5819, 0.6497], ["O", 0.1376, 0.9557, 0.5155], ["O", 0.4321, 0.419, 0.4733], ["La", 0.6171, 0.5876, 0.5479], ["O", 0.36, 0.0813, 0.5544], ["O", 0.7212, 0.7384, 0.8553], ["Zr", 0.6857, 0.5563, 0.667], ["O", 0.0981, 0.9016, 0.814], ["O", 0.3614, 0.9618, 0.7867], ["O", 0.5646, 0.0374, 0.4898], ["O", 0.7709, 0.0329, 0.9371], ["O", 0.847, 0.856, 0.7722], ["O", 0.0834, 0.7073, 0.7672], ["La", 0.4561, 0.3825, 0.8214], ["La", 0.941, 0.7435, 0.8276], ["O", 0.9057, 0.8875, 0.9849], ["Zr", 0.92, 0.2127, 0.7281], ["La", 0.2601, 0.31, 0.72], ["La", 0.4446, 0.9581, 0.7176], ["O", 0.3852, 0.8717, 0.4678], ["O", 0.7412, 0.7389, 0.5025], ["La", 0.3007, 0.5122, 0.6172], ["O", 0.1589, 0.9145, 0.6066], ["O", 0.5169, 0.8603, 0.858], ["La", 0.9278, 0.1235, 0.8743], ["O", 0.2954, 0.9756, 0.9559], ["O", 0.4836, 0.2124, 0.8727], ["Zr", 0.277, 0.4979, 0.5087], ["O", 0.6729, 0.3844, 0.6595], ["O", 0.5455, 0.9949, 0.9222], ["O", 0.9039, 0.0064, 0.4967], ["O", 0.2161, 0.5463, 0.9583], ["Zr", 0.2377, 0.8253, 0.6554], ["O", 0.0586, 0.1038, 0.742], ["O", 0.8503, 0.9354, 0.8532], ["Zr", 0.512, 0.7719, 0.6311], ["La", 0.3178, 0.8808, 0.5518], ["Zr", 0.4248, 0.5839, 0.7171], ["La", 0.9722, 0.4284, 0.5448], ["Zr", 0.041, 0.3064, 0.6384], ["O", 0.1745, 0.5612, 0.845], ["La", 0.2578, 0.7579, 0.8056], ["O", 0.0036, 0.468, 0.6208], ["O", 0.6177, 0.1381, 0.6586], ["O", 0.3385, 0.0255, 0.8678], ["Zr", 0.2843, 0.5681, 0.8971], ["O", 0.4018, 0.9345, 0.6346], ["O", 0.0914, 0.7301, 0.6724], ["La", 0.7197, 0.9215, 0.5379], ["O", 0.8774, 0.1536, 0.8037], ["O", 0.1784, 0.479, 0.559], ["O", 0.3595, 0.3732, 0.9856], ["O", 0.2868, 0.7512, 0.8829], ["La", 0.7304, 0.2645, 0.6034], ["O", 0.8978, 0.1919, 0.6627], ["O", 0.7583, 0.4529, 0.9632], ["O", 0.842, 0.5369, 0.8854], ["La", 0.6431, 0.5947, 0.9006], ["O", 0.0864, 0.5174, 0.4823], ["O", 0.6665, 0.0625, 0.8513], ["Zr", 0.1321, 0.3775, 0.8359]]}, "definitions": "The barrier for holes is the channel's valence edge less the insulator's, and that for electrons is the insulator's conduction edge less the channel's. By our own rule, the glass's valence edge passes over one filled level for every 20 anions, which in oxides usually puts it 0.2 to 0.7 eV under the highest, and with nitrogen can put it further. Its conduction edge passes over up to as many empty levels that are spread over fewer than ten atoms.", "run_times": ["r²SCAN and HSE06 on the channel's crystal in our DFT code (8 atoms): 227 s on 16 vCPUs (AMD EPYC).", "melt, quench and vibrations of the glass with PET-MAD, 6 runs (100 atoms): 2,197 to 2,716 s each on 4 vCPUs (AMD EPYC).", "r²SCAN relaxation of the glass in our DFT code, 6 runs (100 atoms): 167 to 1,066 s each on 16 vCPUs (AMD EPYC, Intel Xeon).", "levels of the glass in our DFT code, once with HSE06 and twice with dielectric-dependent PBE0, 6 runs (100 atoms): 274 to 711 s each on 16 vCPUs (AMD EPYC, Intel Xeon).", "melt and quench of the insulator on the channel with PET-MAD, 10 runs (212 atoms): 461 to 1,265 s each on 16 vCPUs (AMD EPYC, Intel Xeon).", "r²SCAN relaxation of the stack in our DFT code, 10 runs (212 atoms): 205 to 737 s each on 16 vCPUs (AMD EPYC, Intel Xeon)."]}